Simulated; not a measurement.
{"formula": "RbZnP3O9", "space_group": "R32", "property": "second-order optical susceptibility", "method": {"name": "r²SCAN perturbation theory to third order, for the electrons at low frequency with the ions held", "program": "The DFT code, with our own scripts for the figures over directions", "known_error": "In our tests on 17 crystals with gaps over 1.5 eV in r²SCAN, a main entry was typically 15% from the one measured with infrared light and at worst 3 times it, in NaNO₂, and small entries were far rougher."}, "notes": ["The response has local fields but no excitons, and keeps r²SCAN's own gap, which is about 5.7 eV on its k-mesh, though a mesh can miss the band edges.", "d is half of χ⁽²⁾, in Voigt's notation with x along a and z along c. Symmetry, and Kleinman's at low frequency, gives the entries that aren't listed, and all change sign in the inverted crystal.", "A powder's d is Kurtz and Perry's root mean square over orientations, which ignores phase matching. The largest d is a size, without its sign.", "Miller's ratio is the powder's d over the cube of the mean linear susceptibility.", "r²SCAN can make the gap of an oxide of Zn far too narrow and the electrons' response too large, as in our tests it made ZnO's d₃₃ three times what Zu et al. (arXiv:2304.14532) measured.", "The remaining notes are on the crystal's structure and ground state.", "The gap in r²SCAN is typically 20 to 30% too narrow, by our tests."], "caution": "Some of these results are doubtful; see the notes after them.", "structure": {"cell": {"a": 10.273, "c": 7.351}, "sites": [["Rb", "3a", 0, 0, 0], ["Zn", "3b", 0, 0, 0.5], ["P", "9d", 0.4298, 0, 0], ["O", "9e", 0.3422, 0, 0.5], ["O", "18f", 0.0921, 0.9033, 0.3342]], "relaxed_in": "r²SCAN", "starting_structure": "a calculated one from the Materials Cloud three-dimensional crystals database, as copied in the data set Massive Atomic Diversity"}, "values": {"powder_d_pm_per_V": 0.28, "largest_d_with_pump_and_harmonic_polarised_alike_pm_per_V": 0.41, "light_polarised_for_that_d": "along a", "d_pm_per_V": {"d11": -0.41}, "refractive_indices_for_light_polarised": {"across c": 1.501, "along c": 1.514}, "miller_ratio_pm_per_V": 0.139}, "ground_state": {"method": "r²SCAN", "program": "dft", "energy_above_hull_meV_per_atom": 8, "magnetic_order": "none"}, "notes_on_the_results": {"notes": ["A vibration at Γ is imaginary, at 81i cm⁻¹, so in r²SCAN the crystal would distort, unless zero-point motion or heat holds it. The values are for the structure as it stands.", "The remaining notes are on the crystal's structure and ground state.", "The crystal lies 8 meV per atom above another structure of this formula, one from OQMD in space group R3."]}, "run_times": {"this_property": ["r²SCAN DFPT Raman tensors and χ⁽²⁾ with their ground state (14 atoms, 3×3×3 k-mesh, further k-points of its own for the field's response): 28 s on 16 vCPUs (AMD EPYC)."]}}